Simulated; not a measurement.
{"formula": "Ti2Ge3Si", "space_group": "C222_1", "property": "core-level shift in X-ray photoemission", "of": {"line": "Si 2p", "reference": "silicon, in space group 227"}, "method": {"name": "r²SCAN without spin–orbit coupling, with a core electron lifted to the Fermi level on one atom in a supercell of 36 atoms, and the valence electrons relaxed (ΔSCF). Our own script subtracts the reference crystal's result", "program": "VASP 6.6.1, with our DFT code and pydefect 0.10.1 for a charged supercell's images", "known_error": "In our tests on 43 lines of metals it missed the measured shifts by 0.3 eV on average, and Pd's and Pt's in intermetallics were about 0.6 too high."}, "notes": ["The reference is counted from its valence band's top, so the shift is higher than it would be from its Fermi level, by up to its gap. The reference's hole is corrected for its periodic images, and that is subtracted with it.", "A positive shift is a higher binding energy than the reference's. The initial-state part is from the level's depth in the ground state, and the screening part is positive where the hole is screened less well than in the reference. Satellites, vibrations and surfaces are left out.", "The level's depth is from the crystal's own cell, and the screening part from two runs of the supercell with the same settings, with the hole and without. There the hole's atom is a species of its own, and the others may have softer PAW files.", "The reference was calculated at its measured structure."], "values": {"binding_energy_from_the_fermi_level_eV": 98.84, "binding_energy_shift_eV": 0.05, "initial_state_part_eV": 0.53, "screening_part_eV": -0.48, "counted_from": "the Fermi level", "reference_counted_from": "the valence band's top"}, "structure": {"cell": {"a": 4.967, "b": 8.526, "c": 8.701}, "sites": [["Ti", "4a", 0.2468, 0, 0], ["Ti", "4b", 0, 0.2484, 0.25], ["Ge", "4b", 0, 0.5824, 0.25], ["Ge", "8c", 0.2443, 0.1661, 0.5032], ["Si", "4b", 0, 0.9156, 0.25]], "relaxed_in": "r²SCAN", "starting_structure": "an ordered model of a disordered alloy, made by putting other elements into a structure from the Materials Project or the Crystallography Open Database and relaxing it with the learned potential PET-OMat"}, "ground_state": {"method": "r²SCAN", "program": "our DFT code", "energy_above_hull_meV_per_atom": 77, "magnetic_order": "none"}, "run_times": {"this_property": ["Our DFT code, r²SCAN DFPT permittivity and Born charges with their ground state (2 atoms, 9×9×9 k-mesh, further k-points of its own for the field's response): 3 s on 4 vCPUs (AMD EPYC).", "pydefect, image-charge correction: 2 s on 4 vCPUs (AMD EPYC).", "Its runs, timed or not, include those on its reference."]}}